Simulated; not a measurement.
{"formula": "Cs2HgPdCl6", "space_group": "I4/mmm", "property": "electronic permittivity and Born charges", "method": {"name": "HSE06 perturbation theory, with the ions held, on the structure from r²SCAN+rVV10", "program": "dft", "known_error": "In our tests of HSE06 on 19 crystals without moments, the electronic permittivity was typically 2% from the measured one, and at worst 35% too low."}, "notes": ["The indices and the reflectance, at normal incidence, hold well below the gap and above the vibrations, and the polarisability is by Clausius and Mossotti's relation. A single permittivity is a mean over directions, and the single index and the reflectance follow from the mean electronic permittivity. The principal indices are listed lowest first, and the birefringence is their spread.", "Tensors have x along a and y in the plane of a and b, and a Born tensor is that of the atom at its site's listed position, with a row for each direction of the field. An element's sites are numbered in the structure's order.", "The structure's stability wasn't tested in HSE06.", "The values leave out spin–orbit coupling.", "The remaining notes are on the crystal's structure and ground state.", "In our tests on compounds of Rh, Ir, Pd, Pt or Au with oxygen or a halogen, the gap in r²SCAN+rVV10 was typically 30 to 50% narrower than HSE06's, which may itself be too wide."], "caution": "Some of these results are doubtful; see the notes after them.", "structure": {"cell": {"a": 7.387, "c": 10.592}, "sites": [["Cs", "4d", 0, 0.5, 0.25], ["Hg", "2a", 0, 0, 0], ["Pd", "2b", 0, 0, 0.5], ["Cl", "4e", 0, 0, 0.2225], ["Cl", "8h", 0.2775, 0.2775, 0]], "relaxed_in": "r²SCAN+rVV10", "starting_structure": "a measured one from the Crystallography Open Database"}, "values": {"electronic_permittivity": 3.86, "refractive_index": 1.96, "principal_refractive_indices": [1.947, 1.947, 1.999], "birefringence": 0.052, "reflectance_below_the_gap": 0.106, "electronic_polarisability_Å3_per_formula_unit": 33.7, "electronic_permittivity_tensor": [[3.79, 0, 0], [0, 3.79, 0], [0, 0, 4.0]], "born_charges_e": [{"site": "Cs", "mean": 1.35, "tensor": [[1.34, 0, 0], [0, 1.34, 0], [0, 0, 1.37]]}, {"site": "Hg", "mean": 2.36, "tensor": [[2.36, 0, 0], [0, 2.36, 0], [0, 0, 2.37]]}, {"site": "Pd", "mean": 1.43, "tensor": [[2.17, 0, 0], [0, 2.17, 0], [0, 0, -0.04]]}, {"site": "Cl1", "mean": -0.95, "tensor": [[-0.87, 0, 0], [0, -0.87, 0], [0, 0, -1.11]]}, {"site": "Cl2", "mean": -1.15, "tensor": [[-1.37, -0.91, 0], [-0.91, -1.37, 0], [0, 0, -0.72]]}]}, "ground_state": {"method": "r²SCAN+rVV10", "program": "dft", "energy_above_hull_meV_per_atom": 0, "magnetic_order": "none"}, "notes_on_the_results": {"notes": ["Where the gap without exact exchange is narrow or closed, as it is here, HSE06's electronic permittivity can be far off."]}, "run_times": {"this_property": ["HSE06 single point (10 atoms, 3×3×3 k-mesh): 11 s on 16 vCPUs (AMD EPYC).", "HSE06 DFPT permittivity and Born charges with their ground state (10 atoms, 3×3×3 k-mesh, further k-points of its own for the field's response): 1.7 min on 32 vCPUs (Intel Xeon).", "Together these used 58 vCPU-minutes."]}}